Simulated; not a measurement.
{"fragment": "SiH4", "formula": "SiH4", "face": "CoSi₂(111)", "about": "Part of a network of reactions for the thermal atomic layer deposition of CoSi2 on itself. The slab was cut from the crystal at rev-vdW-DF2's lattice (a = 5.349 Å), and is 10.7 Å thick, with its lowest 50% of atoms held and Si outermost. In rev-vdW-DF2 it had the lowest surface energy of 18 endings of 9 low-index faces that aren't polar, each in its smallest cell, at chemical potentials midway between those of the film's equilibria with its two neighbouring solids. In rev-vdW-DF2's tests of this slab with Cl, CO and an adatom, a finer k-mesh than the energies' moved an energy of adsorption by up to 0.02 eV (1.6%), a wider cell (where the site was the same) by 0.01 eV (1.2%), and more held layers by 0.09 eV (7.5%), where the percentages are of those energies' mean size.", "method": "Plane-wave PAW DFT. rev-vdW-DF2 made the structures and vibrations, from starts that learned potentials proposed, and r²SCAN+rVV10, optB88-vdW and RPBE are single points on those structures. optB88-vdW is close kin to rev-vdW-DF2, so their agreement shows little, and RPBE has no dispersion, so it binds large fragments too weakly. A star marks what is adsorbed. Each fragment is alone in its cell on a clean face, where a film that grows is crowded and rough. Energies are electronic, with no zero-point energy unless they say so. The slab is Co36Si72, with its lowest 54 atoms held, in a cell of 1.12 nm² by 30 Å, with a dipole correction. Its k-mesh is 2×2 shifted for structures and 3×3 shifted for energies, which are extrapolated from a Gaussian smearing of 0.2 eV. Each energy had a search for lower electronic states. rev-vdW-DF2's also tested for a magnet, and the other methods have spin only where it found one. Free molecules and solids were relaxed in rev-vdW-DF2 too, in cells and meshes of their own, and each method has one cutoff for them and the slab. Atoms count as bonded within 1.22 times the sum of their covalent radii plus 0.1 Å, and hollows of different stacking aren't told apart. Wavenumbers are with the slab held still, so by the reduced mass the stretch of a bond to one of its atoms is too low, by up to about half where that atom is much the lighter.", "search": "The learned potential PET-MAD relaxed 32 starts, which were made by bringing the free molecule down onto the face, so a form that lies behind a barrier isn't among them. It then tried 16 changes to the lowest. Another learned potential relaxed 96 more starts. DFT relaxed 5 of the proposed structures.", "known_errors": ["Against 9 binding energies of H, O and small molecules on Ru, Rh and Ir, derived from measurements, the mean absolute error was 0.33 eV (29% of the mean size) in rev-vdW-DF2, 0.49 (43%) in r²SCAN+rVV10, 0.33 (29%) in optB88-vdW and 0.29 (25%) in RPBE. In rev-vdW-DF2, all of them were too strong. RPBE's error is mostly that of NH₃ and two alkanes, which it binds too weakly or not at all. In rev-vdW-DF2, 7 differences between them of over 0.2 eV (0.61 on average) were 25% off, and 100% had the right sign. So rev-vdW-DF2 missed our pass mark (0.2 eV and 25%, with differences under 50% off and 85% right in sign). Trends between faces are barely tested. No measured case had a halogen, a precursor or a large ligand, or was on Mo or a compound.", "A random 75 early fragments were searched again, about three times as hard and from another seed. In rev-vdW-DF2 that found a state over 0.1 eV lower (3% of a mean formation energy) in 6 of them, by at most 0.8 eV. The larger ones among them had had about 50 to 65 starts on PET-MAD, where later ones have 112."], "adsorption_energy_eV": {"reaction": "SiH4(g) → SiH4*", "rev-vdW-DF2": -0.21, "r²SCAN+rVV10": -0.21, "optB88-vdW": -0.26, "RPBE": 0.09, "range": "0.35 eV, 182% of their mean size (0.05 eV without RPBE)", "signs": "differ, but only by RPBE's"}, "desorption": {"about": "Whole, by detailed balance with an ideal gas, assuming that every collision sticks with no barrier, on 15 sites a nm². It may react sooner. The adsorbate's atoms vibrate harmonically on a rigid slab, with imaginary modes and those under 50 cm⁻¹ raised to that, which understates the entropy of what is loosely bound.", "°C": [200, 300, 400], "rev-vdW-DF2_zero_point_change_on_adsorbing_eV": 0.03, "free_energy_of_adsorption_at_10_Pa_eV": {"rev-vdW-DF2": [0.72, 0.9, 1.07], "r²SCAN+rVV10": [0.72, 0.9, 1.08], "optB88-vdW": [0.67, 0.85, 1.02]}, "log10_rate_constant_per_s": {"rev-vdW-DF2": [11.8, 12.0, 12.1], "r²SCAN+rVV10": [11.8, 12.0, 12.1], "optB88-vdW": [11.3, 11.6, 11.7], "range": [0.5, 0.4, 0.4]}, "unbound_at_this_structure_or_too_weakly_bound_for_a_rate_in": ["RPBE"]}, "in_rev-vdW-DF2": {"bonded": "no bond to the slab", "bonds_to_the_slab_Å": "none, and the nearest contact is 3.50 Å", "own_bonds_Å": {"Si1–H2": 1.49, "Si1–H3": 1.49, "Si1–H4": 1.49, "Si1–H5": 1.49}, "bader_charge_e": -0.02, "bader_charges_e": {"Si1": 2.62, "H2": -0.66, "H3": -0.66, "H4": -0.66, "H5": -0.66}, "work_function_eV": {"clean": 5.15, "with_it": 5.11}, "largest_move_of_a_slab_atom_Å": 0.02, "wavenumbers_cm-1": "31 36 61 65 164 167 870 879 882 939 939 2156 2163 2164 2170", "structure_Å": "Si1 0.00 0.00 3.45; H2 0.01 0.00 4.94; H3 1.22 0.69 2.95; H4 -1.21 0.71 2.96; H5 -0.01 -1.40 2.95"}, "run_times": ["a search for a fragment's poses with the learned potential PET-MAD (113 atoms): 238 s on 16 vCPUs (AMD EPYC).", "relaxations with a learned potential, and not DFT (113 atoms): 7 s on one shared H100.", "rev-vdW-DF2 relaxation of a slab, 7 runs (108 to 113 atoms): 32 to 261 s each on 16 vCPUs (AMD EPYC).", "rev-vdW-DF2 single point on a slab, with a search for lower electronic states, 3 runs (108 to 113 atoms): 27 to 418 s each on 16 vCPUs (AMD EPYC).", "r²SCAN+rVV10 single point on a slab, with a search for lower electronic states, 2 runs (108 to 113 atoms): 159 to 218 s each on 16 vCPUs (AMD EPYC).", "optB88-vdW single point on a slab, with a search for lower electronic states, 2 runs (108 to 113 atoms): 43 to 89 s each on 16 vCPUs (AMD EPYC).", "RPBE single point on a slab, with a search for lower electronic states, 2 runs (108 to 113 atoms): 38 to 77 s each on 16 vCPUs (AMD EPYC).", "rev-vdW-DF2 force constants of an adsorbate by finite differences in the DFT code (113 atoms): 577 s on 16 vCPUs (AMD EPYC)."]}